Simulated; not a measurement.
{"formula": "Bi2Ge2S5", "space_group": "P-3m1", "property": "refractive index and optical absorption", "method": {"name": "r²SCAN+rVV10 by independent particles, moved to HSE06's gap, without excitons, local fields, phonons or spin–orbit coupling", "program": "dft", "known_error": "In our tests on 54 crystals with direct gaps over 1.2 eV, it missed the refractive index measured below the gap by 3% on average, while Abbe numbers were about a quarter too high, and absorption near the edge was often only half the measured."}, "notes": ["Local fields would lower the index and the absorption most for light polarised perpendicular to its layers. In our tests on four layered semiconductors, that index less the one within the layers was 0.2 to 0.6 too high, so a large birefringence may be half the real one, and a small one many times too small or of the wrong sign. If p, d or f levels of Bi form a band edge, spin–orbit coupling mixes them, which can brighten a weak or forbidden transition, though not one that parity forbids, and can shrink the spread between polarisations.", "The onsets share the error of HSE06's gap. In our tests on 56 compounds of Tl, Pb or Bi, HSE06 without spin–orbit coupling missed the measured gap by 0.5 eV on average, and was usually too wide.", "The remaining notes are on the crystal's structure and ground state.", "The ground state's two gaps alone don't show whether spin–orbit coupling has inverted the bands.", "Without spin–orbit coupling, the gap in r²SCAN+rVV10 of a compound of Pb, Bi or Po can be far wider than the real one, as it is in PbTe and Bi₂Te₃.", "With spin–orbit coupling a gap in r²SCAN+rVV10 is usually too narrow, unless the bands are inverted, so it needn't be nearer the real one than the gap without."], "caution": "Some of these results are doubtful; see the notes after them.", "values": {"refractive_index_at_long_wavelengths": 4.18, "electronic_permittivity": 17.4, "refractive_index_at_589_nm": 5.68, "refractive_index_at_589_nm_by_polarisation": {"across c": 5.99, "along c": 5.02}, "birefringence_at_long_wavelengths": 0.216, "birefringence_at_589_nm": 0.971, "abbe_number": null, "onset_of_direct_absorption_at_1_per_μm_eV": 1.36, "onset_above_band_gap_eV": 0.38, "onset_of_direct_absorption_at_10_per_μm_eV": 1.67, "direct_absorption_at_589_nm_per_μm": 32, "efficiency_of_an_ideal_solar_cell_0.5_μm_thick_by_direct_absorption_percent": 23.7}, "structure": {"cell": {"a": 3.925, "c": 15.658}, "sites": [["Bi", "2c", 0, 0, 0.3153], ["Ge", "2d", "1/3", "2/3", 0.0971], ["S", "1a", 0, 0, 0], ["S", "2d", "1/3", "2/3", 0.4099], ["S", "2d", "1/3", "2/3", 0.8075]], "relaxed_in": "r²SCAN+rVV10", "starting_structure": "a calculated one, made by putting other elements into a structure from the Materials Project or the Crystallography Open Database and relaxing it with the learned potential PET-OMat"}, "ground_state": {"method": "r²SCAN+rVV10", "program": "dft", "energy_above_hull_meV_per_atom": 85, "magnetic_order": "none"}, "notes_on_the_results": {"notes": ["Every transition is moved up by 0.24 eV, which makes the least direct gap 1.03 eV, as in HSE06. The band gap in HSE06 is 0.98 eV, and without phonons nothing is absorbed between the two.", "The transition across r²SCAN+rVV10's least direct gap, at Γ, is weak: its Kane energy 2|p|²/m is 0.34 eV, as a mean over polarisations (0.00 across c and 1.0 along c). The first transition at that point whose mean Kane energy is 1 eV or more lies 0.87 eV higher.", "Direct absorption that is under 1 per μm, but can still matter in a thick piece, begins at the least direct gap of 1.03 eV.", "Some polarisation reaches 1 per μm at 1.20 eV, and at 1.37 eV all of them do, a spread of 0.17 eV. By axis, it is first reached at 1.37 eV across c and 1.20 eV along c.", "Up to 8 eV, the mean ε₂, smoothed, has a peak of 33 at 3.1 eV.", "Light of 589 nm lies above the direct gap, so the index there is the real part of a complex one, which we haven't tested and which can change fast with the wavelength. The mean index doesn't rise from 656 nm to 486, where it is 5.46 and 5.39, so it has no Abbe number.", "Sunlight (AM1.5G) offers 49.2 mA/cm² above the band gap of 0.98 eV, of which a film 500 nm thick on a mirror, with no reflection at its front, absorbs 37.5. With only the radiative loss of a perfect absorber with that gap, a film's efficiency would be 23.7%.", "Spin–orbit coupling, which is left out, narrows the least direct gap by 0.34 eV, and may move the onsets by as much. A solar cell's efficiency could be far from this one.", "Spin–orbit coupling may invert these bands, which would make this spectrum's edge false."]}, "run_times": {"this_property": ["HSE06 single point with band energies (9 atoms, 98 k-points, bands at 3 k-points): 34 s on 16 vCPUs (AMD EPYC).", "r²SCAN+rVV10 single point with independent-particle optics, 2 runs (9 atoms, 225 k-points): 14 s (1 k-point for the optics, 14 empty bands) and 74 s (40 empty bands) on 4 vCPUs (AMD EPYC).", "Together these used 15 vCPU-minutes."]}}